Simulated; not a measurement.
{"formula": "Cd2SnBr6", "space_group": "C2/m", "property": "one free layer's structure and bands, and the energy to peel it off the crystal", "method": {"name": "r²SCAN+rVV10, with HSE06 for the gap that is marked so", "program": "dft", "known_error": "In our tests its exfoliation energies lay within the wide scatter of measurements for three crystals and 35% under the one measurement for a fourth, the gaps of 11 monolayers were on average a fifth narrower than tunnelling spectra give on a substrate (which itself narrows them), and the ionisation energies of three dichalcogenides were within 0.15 eV of the usual values on a substrate, so that with the narrow gaps their affinities came out 0.4 to 0.6 eV too large, while wide-gap BN's ionisation energy was 1.5 eV too small. Those tests were all without HSE06."}, "notes": ["Here k is in the reciprocal vectors of the layer's cell.", "The layer's other figures leave out spin–orbit coupling.", "The shortest contact between the crystal's layers is Br–Br.", "The layer was relaxed with about 14 Å of vacuum between its images, keeping its symmetry, and wasn't tested for distortions or unstable vibrations. Its cell is converged to about 0.3% by its stress, with any steps made between relaxations in fixed cells.", "The space group and the ground state are the bulk crystal's, as are the sizes of the errors in the later notes, though their warnings about the method hold for the layer too.", "The remaining notes are on the crystal's structure and ground state.", "The gap of a halide in r²SCAN+rVV10 is typically 25 to 35% too narrow, by our tests."], "caution": "Some of these results are doubtful; see the notes after them.", "values": {"exfoliation_energy_meV_per_Å2": 11.7, "exfoliation_energy_meV_per_atom": 57, "exfoliation_energy_from_a_better_stacking_meV_per_Å2": 12.1, "layer_band_gap_eV": 3.11, "layer_gap_is_direct": false, "layer_least_direct_gap_eV": 3.3, "layer_valence_top_at": "a point near k = (0.2, −0.1)", "layer_conduction_bottom_at": "Γ", "layer_band_gap_hse06_eV": 3.64, "layer_band_gap_with_spin_orbit_eV": 3.1, "layer_ionisation_energy_eV": 6.54, "layer_electron_affinity_eV": 3.43, "layer_magnetic_order": "none", "layer_thickness_between_outermost_nuclei_Å": 3.34, "layer_strain_when_freed_percent": {"least": -0.3, "greatest": -0.1}, "layer_spacing_in_the_crystal_Å": 6.32, "shortest_contact_between_layers_Å": 3.68}, "structure": {"free_layer": {"layer_group_in_its_standard_setting": "c2/m11", "cell": {"a": 4.05, "b": 10.896, "gamma": 100.71}, "columns": ["element", "x", "y", "height_Å"], "atoms": [["Cd", 0.6698, 0.3396, -0.008], ["Cd", 0.3302, 0.6604, 0.008], ["Sn", 0.0, 0.0, 0.0], ["Br", 0.5653, 0.1305, -1.672], ["Br", 0.8817, 0.7634, -1.582], ["Br", 0.2231, 0.4463, -1.555], ["Br", 0.7769, 0.5537, 1.555], ["Br", 0.1183, 0.2366, 1.582], ["Br", 0.4347, 0.8695, 1.672]], "relaxed_in": "r²SCAN+rVV10"}, "bulk_crystal": {"cell": {"a": 17.166, "b": 4.064, "c": 8.002, "beta": 99.55}, "sites": [["Cd", "4i", 0.3306, 0, 0.6593], ["Sn", "2a", 0, 0, 0], ["Br", "4i", 0.1753, 0, 0.1023], ["Br", "4i", 0.1672, 0, 0.5808], ["Br", "4i", 0.495, 0, 0.7282]], "relaxed_in": "r²SCAN+rVV10", "starting_structure": "a calculated one from the Alexandria database"}}, "ground_state": {"method": "r²SCAN+rVV10", "program": "dft", "energy_above_hull_meV_per_atom": 26, "magnetic_order": "none"}, "notes_on_the_results": {"notes": ["By an estimate from runs of rigid layers, the crystal would gain 0.4 meV/Å² by sliding its layers to another stacking.", "Where the edges lie is less sure than the gap, since other valleys may come close.", "In HSE06, by the DFT code, at the same positions and without spin–orbit coupling, the layer's gap is 3.64 eV, indirect by 0.19 eV. The crystal's gap in HSE06 is 3.04 eV.", "In the DFT code's r²SCAN+rVV10, the layer's gap is 3.10 eV with spin–orbit coupling and 3.11 eV without."]}, "run_times": {"this_property": ["r²SCAN+rVV10 single point, 7 runs (9 atoms): from 7 s (90 k-points) to 29 s (18 k-points, cell with vacuum) on 4 vCPUs, summing to 2.1 min.", "r²SCAN+rVV10 single point, 3 runs (9 atoms, 90 k-points): 5 to 9 s each on 16 vCPUs, summing to 22 s.", "r²SCAN+rVV10 relaxation in a fixed cell, 4 runs (9 atoms, 18 k-points, cell with vacuum, 4 steps): 8 to 12 s each on 16 vCPUs, summing to 40 s.", "r²SCAN+rVV10 single point with band energies, 4 runs (9 atoms, 18 k-points, cell with vacuum): from 10 s (bands at 37 k-points) to 12 s (bands at 45 k-points) on 16 vCPUs (AMD EPYC), summing to 43 s.", "HSE06 single point with band energies (9 atoms, 10 k-points, bands at 4 k-points, cell with vacuum): 13 s on 32 vCPUs (AMD EPYC).", "HSE06 single point with band energies (9 atoms, 36 k-points, bands at 4 k-points): 12 s on 16 vCPUs (AMD EPYC).", "r²SCAN+rVV10+SOC single point with band energies (9 atoms, 10 k-points, bands at 13 k-points, cell with vacuum): 12 s on 16 vCPUs (AMD EPYC).", "Together these used 50 vCPU-minutes."]}}